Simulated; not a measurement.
{"formula": "Y2MnIr2", "space_group": "Immm", "property": "magnetocrystalline anisotropy and orbital moments", "method": {"name": "r²SCAN with spin–orbit coupling, by second variation with a local stand-in for r²SCAN's exchange–correlation kernel in the spins' response", "program": "dft", "known_error": "On 20 ferromagnetic metals in our tests, given their measured structures and orders, it had the measured easy direction for 15 and the anisotropy constant within a factor of two for 10, but another order can reverse its sign."}, "notes": ["These values belong to the calculated collinear order, which may well not be the real one, and another order would have others.", "Orbital moments are means over a site's atoms, within atomic spheres, in second variation, and positive where parallel to the atom's spin.", "With so heavy an element, second variation can be a third off a self-consistent result.", "The finest k-mesh has 6,615 points, with 117 empty bands and a smearing of 0.1 eV.", "The anisotropy is for 0 K, and includes the dipolar energy. We haven't tested the orbital moments against measurements.", "The remaining notes are on the crystal's structure and ground state.", "r²SCAN can give a metal moments that are too large, or that the real one lacks, and can choose the wrong order."], "caution": "Some of these results are doubtful; see the notes after them.", "structure": {"cell": {"a": 4.217, "b": 5.73, "c": 8.397}, "sites": [["Y", "4i", 0, 0, 0.2948], ["Mn", "2b", 0, 0.5, 0.5], ["Ir", "4g", 0, 0.2702, 0]], "relaxed_in": "r²SCAN", "starting_structure": "a calculated one from the Alexandria database"}, "values": {"anisotropy_constant_MJ_per_m3": 1.73, "anisotropy_energy_meV_per_magnetic_atom": 1.1, "easy_axis": "c", "hard_axis": "[1 −0.40 0]", "direction_is_clear_of_the_k_point_error": true, "orbital_moments_μB": {"spins along c": {"Mn": 0.04, "Ir": 0.003}, "spins along [340]": {"Mn": 0.018, "Ir": 0.008}}}, "ground_state": {"method": "r²SCAN", "program": "dft", "energy_above_hull_meV_per_atom": 0, "magnetic_order": "antiferromagnetic"}, "notes_on_the_results": {"notes": ["In the calculated order, spins are opposed in all of the Mn–Mn pairs at 4.22 Å and in half at 5.50 Å. The real crystal's pattern can be another.", "Spin–orbit coupling is added to the collinear state by second variation. In r²SCAN the spin moments within atomic spheres are Mn ±3.87 μB.", "The easiest direction is c. Spins along [340] cost 1.10 meV per magnetic atom more, and along [1 −0.40 0], the hardest, 2.67. The barrier between the first two is K = 1.73 MJ/m³, to within about 0.48 from the k-points and their smearing. The order has less symmetry than the crystal, and this is for the domain whose spins are reversed by the shortest step along [1 −1 1] and kept by that along [111].", "In meV per magnetic atom, the energy along [340] less that along c is made of +1.09 from spin–orbit coupling in second variation and +0.00 from the dipolar fields of every atom's moment (without a sample's shape). Half the change in each element's spin–orbit energy is Y +0.08, Mn −0.08, Ir +1.62. That splits what two elements cause together equally between them, and would add up to the first part if second order were exact. Here the shares add up to +1.62, which is far from it, so they are at best a rough guide to which element causes the anisotropy.", "The remaining notes are on the crystal's structure and ground state.", "A non-collinear magnetic order, of which none was calculated, is likely to be lower.", "In its magnetic order, a distortion strains the crystal by up to 0.5% and shifts atoms by up to 0.02 Å, which is averaged out in the structure that is given."]}, "run_times": {"this_property": ["r²SCAN single point with force-theorem magnetic anisotropy, 3 runs (10 atoms, 245 k-points, spin-polarised): from 64 s to 11 min (6,615-point k-mesh for the non-self-consistent bands) on 16 vCPUs (AMD EPYC), summing to 15 min.", "pymatgen, Ewald sums of magnetic dipoles: 2 s on 4 vCPUs (AMD EPYC).", "Together these used 4.1 vCPU-hours."]}}